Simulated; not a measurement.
{"series": "A free film of polar orthorhombic (Pca2₁) Hf0.5Zr0.5O2 with (001) faces, at its crystal's own lattice, with 1 × (OH⁻ added on the polarisation's positive face and H⁺ added on its negative one) in the cell", "what_changes": "the thickness", "about": "These values are gathered from the members' own records, and the series may have further members that aren't given here. A pair of members is compared in the methods that have both. The methods disagree on it if two put it in opposite orders, each by more than any stated margin, and it's otherwise too close to tell if one is within that margin. Signs are counted likewise. A percentage is null where the mean size is within the margin. Agreement between methods doesn't show that they're right.", "quantities": [{"quantity": "the mean surface energy of its two faces, against free H2O at 0 K, in J/m²", "methods_and_checks": ["Single points, in VASP unless another code is named, on r²SCAN+rVV10 structures that the learned potential PET-MAD searched, at 0 K with static nuclei. One-shot HSE06 is HSE06's energy and levels on r²SCAN+rVV10's orbitals, without self-consistency. It hasn't been checked against measurements. A search with twice the effort, from another seed, found a lower form, by over 0.02 J/m², in 3 of 34 films with an ending or moved ions that keep their phase. The largest gain was 0.09 J/m², or 8% of their mean surface energy. The records give the forms so found, but a film with no such start may have missed as much."], "members": [{"member": "2 layers", "note": "A film that we count as having left this phase is 0.01 J/m² lower in r²SCAN+rVV10. Its polar shift is only rough, and can be off by up to 40% of the crystal's. It's taken from its middle cations' bonded anions alone, as the film is too thin or too rearranged for their whole cages.", "r²SCAN+rVV10": 1.345, "r²SCAN": 1.162, "PBEsol": 1.082, "LDA": 1.189, "one-shot HSE06": 1.083, "HSE06": 1.079}, {"member": "3 layers", "note": "The bare film that its change counts from is only metastable, 0.79 J/m² over one that has left the phase, in r²SCAN+rVV10.", "r²SCAN+rVV10": 1.466, "r²SCAN": 1.279, "PBEsol": 1.192, "LDA": 1.291, "one-shot HSE06": 1.207, "HSE06": 1.204}, {"member": "4 layers", "r²SCAN+rVV10": 1.456, "r²SCAN": 1.265, "PBEsol": 1.18, "LDA": 1.284, "one-shot HSE06": 1.195, "HSE06": 1.191}, {"member": "6 layers", "r²SCAN+rVV10": 1.472, "r²SCAN": 1.28, "PBEsol": 1.194, "LDA": 1.298, "one-shot HSE06": 1.214, "HSE06": 1.21}, {"member": "8 layers", "r²SCAN+rVV10": 1.475, "r²SCAN": 1.283, "PBEsol": 1.196, "LDA": 1.301, "one-shot HSE06": 1.219, "HSE06": 1.215}, {"member": "12 layers", "note": "The bare film that its change counts from is only metastable, 0.99 J/m² over one that has left the phase, in r²SCAN+rVV10.", "r²SCAN+rVV10": 1.479, "r²SCAN": 1.289, "PBEsol": 1.2, "LDA": 1.304, "one-shot HSE06": 1.227}], "agreement": {"margin": 0.02, "all methods": {"on_each_member's_sign": {"agree": 6, "disagree": 0}, "on_each_pair's_order": {"agree": 5, "disagree": 0, "too_close_to_tell": 10}}, "r²SCAN against r²SCAN+rVV10": {"on_each_member's_sign": {"agree": 6, "disagree": 0}, "on_each_pair's_order": {"agree": 6, "disagree": 0, "too_close_to_tell": 9}, "mean_difference": -0.189, "mean_absolute_difference_as_percent_of_the_mean_size": 13.1, "mean_absolute_difference_in_changes_between_members_as_percent_of_their_mean_size": 8.3}, "PBEsol against r²SCAN+rVV10": {"on_each_member's_sign": {"agree": 6, "disagree": 0}, "on_each_pair's_order": {"agree": 5, "disagree": 0, "too_close_to_tell": 10}, "mean_difference": -0.275, "mean_absolute_difference_as_percent_of_the_mean_size": 19.0, "mean_absolute_difference_in_changes_between_members_as_percent_of_their_mean_size": 13.2}, "LDA against r²SCAN+rVV10": {"on_each_member's_sign": {"agree": 6, "disagree": 0}, "on_each_pair's_order": {"agree": 5, "disagree": 0, "too_close_to_tell": 10}, "mean_difference": -0.171, "mean_absolute_difference_as_percent_of_the_mean_size": 11.8, "mean_absolute_difference_in_changes_between_members_as_percent_of_their_mean_size": 14.2}, "one-shot HSE06 against r²SCAN+rVV10": {"on_each_member's_sign": {"agree": 6, "disagree": 0}, "on_each_pair's_order": {"agree": 6, "disagree": 0, "too_close_to_tell": 9}, "mean_difference": -0.258, "mean_absolute_difference_as_percent_of_the_mean_size": 17.8, "mean_absolute_difference_in_changes_between_members_as_percent_of_their_mean_size": 9.0}, "HSE06 against r²SCAN+rVV10": {"on_each_member's_sign": {"agree": 5, "disagree": 0}, "on_each_pair's_order": {"agree": 4, "disagree": 0, "too_close_to_tell": 6}, "mean_difference": -0.263, "mean_absolute_difference_as_percent_of_the_mean_size": 18.2, "mean_absolute_difference_in_changes_between_members_as_percent_of_their_mean_size": 5.4}}}, {"quantity": "the film's energy over the compound's usual crystal, against free H2O at 0 K, in meV per cation", "methods_and_checks": ["Single points, in VASP unless another code is named, on r²SCAN+rVV10 structures that the learned potential PET-MAD searched, at 0 K with static nuclei. One-shot HSE06 is HSE06's energy and levels on r²SCAN+rVV10's orbitals, without self-consistency. It hasn't been checked against measurements. A search with twice the effort, from another seed, found a lower form, by over 0.02 J/m², in 3 of 34 films with an ending or moved ions that keep their phase. The largest gain was 0.09 J/m², or 8% of their mean surface energy. The records give the forms so found, but a film with no such start may have missed as much."], "members": [{"member": "2 layers", "note": "A film that we count as having left this phase is 0.01 J/m² lower in r²SCAN+rVV10. Its polar shift is only rough, and can be off by up to 40% of the crystal's. It's taken from its middle cations' bonded anions alone, as the film is too thin or too rearranged for their whole cages.", "r²SCAN+rVV10": 1149.0, "r²SCAN": 1014.5, "PBEsol": 948.6, "LDA": 1024.7, "one-shot HSE06": 960.4, "HSE06": 957.8}, {"member": "3 layers", "note": "The bare film that its change counts from is only metastable, 0.79 J/m² over one that has left the phase, in r²SCAN+rVV10.", "r²SCAN+rVV10": 846.2, "r²SCAN": 759.0, "PBEsol": 711.4, "LDA": 754.3, "one-shot HSE06": 731.0, "HSE06": 729.3}, {"member": "4 layers", "r²SCAN+rVV10": 640.1, "r²SCAN": 577.4, "PBEsol": 542.9, "LDA": 573.8, "one-shot HSE06": 559.8, "HSE06": 558.6}, {"member": "6 layers", "r²SCAN+rVV10": 444.2, "r²SCAN": 407.5, "PBEsol": 384.2, "LDA": 401.0, "one-shot HSE06": 400.6, "HSE06": 399.9}, {"member": "8 layers", "r²SCAN+rVV10": 343.7, "r²SCAN": 320.1, "PBEsol": 302.6, "LDA": 312.3, "one-shot HSE06": 318.2, "HSE06": 317.9}, {"member": "12 layers", "note": "The bare film that its change counts from is only metastable, 0.99 J/m² over one that has left the phase, in r²SCAN+rVV10.", "r²SCAN+rVV10": 242.8, "r²SCAN": 232.7, "PBEsol": 220.8, "LDA": 223.2, "one-shot HSE06": 235.5}], "agreement": {"margin": 3.0, "all methods": {"on_each_member's_sign": {"agree": 6, "disagree": 0}, "on_each_pair's_order": {"agree": 15, "disagree": 0}}, "r²SCAN against r²SCAN+rVV10": {"on_each_member's_sign": {"agree": 6, "disagree": 0}, "on_each_pair's_order": {"agree": 15, "disagree": 0}, "mean_difference": -59.1, "mean_absolute_difference_as_percent_of_the_mean_size": 9.7, "mean_absolute_difference_in_changes_between_members_as_percent_of_their_mean_size": 13.5}, "PBEsol against r²SCAN+rVV10": {"on_each_member's_sign": {"agree": 6, "disagree": 0}, "on_each_pair's_order": {"agree": 15, "disagree": 0}, "mean_difference": -92.6, "mean_absolute_difference_as_percent_of_the_mean_size": 15.2, "mean_absolute_difference_in_changes_between_members_as_percent_of_their_mean_size": 19.4}, "LDA against r²SCAN+rVV10": {"on_each_member's_sign": {"agree": 6, "disagree": 0}, "on_each_pair's_order": {"agree": 15, "disagree": 0}, "mean_difference": -62.8, "mean_absolute_difference_as_percent_of_the_mean_size": 10.3, "mean_absolute_difference_in_changes_between_members_as_percent_of_their_mean_size": 11.7}, "one-shot HSE06 against r²SCAN+rVV10": {"on_each_member's_sign": {"agree": 6, "disagree": 0}, "on_each_pair's_order": {"agree": 15, "disagree": 0}, "mean_difference": -76.8, "mean_absolute_difference_as_percent_of_the_mean_size": 12.6, "mean_absolute_difference_in_changes_between_members_as_percent_of_their_mean_size": 19.4}, "HSE06 against r²SCAN+rVV10": {"on_each_member's_sign": {"agree": 5, "disagree": 0}, "on_each_pair's_order": {"agree": 10, "disagree": 0}, "mean_difference": -91.9, "mean_absolute_difference_as_percent_of_the_mean_size": 13.4, "mean_absolute_difference_in_changes_between_members_as_percent_of_their_mean_size": 20.0}}}, {"quantity": "the film's gap, in eV", "methods_and_checks": ["Single points, in VASP unless another code is named, on r²SCAN+rVV10 structures that the learned potential PET-MAD searched, at 0 K with static nuclei. One-shot HSE06 is HSE06's energy and levels on r²SCAN+rVV10's orbitals, without self-consistency. The crystals' ionisation energies in HSE06, one-shot or self-consistent, against 9 from photoemission on oxides and GaN: 7% off on average (our mark is 10%), and 3 are too large in size; the changes between them are 71% off (mark 50%), and 24 of 27 go the right way. This missed our marks. A search with twice the effort, from another seed, found a lower form, by over 0.02 J/m², in 3 of 34 films with an ending or moved ions that keep their phase. The largest gain was 0.09 J/m², or 8% of their mean surface energy. The records give the forms so found, but a film with no such start may have missed as much. With hydrogen on the faces, the levels depend on which of several nearly tied arrangements is lowest. In 33 of our first 94 watered films with several forms, those within 0.1 eV of each other differed by over 0.5 eV in the vacuum's step, and by up to 1.9 eV, or 30% of an ionisation energy. One-shot gaps are wider than self-consistent ones by 10% in TiO2, 32% in CeO2, and within 5% of them in our other compounds that had both."], "members": [{"member": "2 layers", "note": "A film that we count as having left this phase is 0.01 J/m² lower in r²SCAN+rVV10. Its polar shift is only rough, and can be off by up to 40% of the crystal's. It's taken from its middle cations' bonded anions alone, as the film is too thin or too rearranged for their whole cages.", "r²SCAN+rVV10": 4.07, "one-shot HSE06": 5.24, "HSE06": 5.14}, {"member": "3 layers", "note": "The bare film that its change counts from is only metastable, 0.79 J/m² over one that has left the phase, in r²SCAN+rVV10.", "r²SCAN+rVV10": 3.59, "one-shot HSE06": 4.86, "HSE06": 4.75}, {"member": "4 layers", "r²SCAN+rVV10": 3.73, "one-shot HSE06": 5.0, "HSE06": 4.92}, {"member": "6 layers", "r²SCAN+rVV10": 3.79, "one-shot HSE06": 5.06, "HSE06": 5.03}, {"member": "8 layers", "r²SCAN+rVV10": 3.94, "one-shot HSE06": 5.21, "HSE06": 5.1}, {"member": "12 layers", "note": "The bare film that its change counts from is only metastable, 0.99 J/m² over one that has left the phase, in r²SCAN+rVV10.", "r²SCAN+rVV10": 4.02, "one-shot HSE06": 5.17}], "agreement": {"margin": 0.05, "all methods": {"on_each_member's_sign": {"agree": 6, "disagree": 0}, "on_each_pair's_order": {"agree": 12, "disagree": 0, "too_close_to_tell": 3}}, "one-shot HSE06 against r²SCAN+rVV10": {"on_each_member's_sign": {"agree": 6, "disagree": 0}, "on_each_pair's_order": {"agree": 12, "disagree": 0, "too_close_to_tell": 3}, "mean_difference": 1.23, "mean_absolute_difference_as_percent_of_the_mean_size": 32.0, "mean_absolute_difference_in_changes_between_members_as_percent_of_their_mean_size": 26.3}, "HSE06 against r²SCAN+rVV10": {"on_each_member's_sign": {"agree": 5, "disagree": 0}, "on_each_pair's_order": {"agree": 9, "disagree": 0, "too_close_to_tell": 1}, "mean_difference": 1.16, "mean_absolute_difference_as_percent_of_the_mean_size": 30.4, "mean_absolute_difference_in_changes_between_members_as_percent_of_their_mean_size": 31.6}}}, {"quantity": "the crystal's ionisation energy through the film's faces, as their mean, in eV", "methods_and_checks": ["Single points, in VASP unless another code is named, on r²SCAN+rVV10 structures that the learned potential PET-MAD searched, at 0 K with static nuclei. One-shot HSE06 is HSE06's energy and levels on r²SCAN+rVV10's orbitals, without self-consistency. The crystals' ionisation energies in HSE06, one-shot or self-consistent, against 9 from photoemission on oxides and GaN: 7% off on average (our mark is 10%), and 3 are too large in size; the changes between them are 71% off (mark 50%), and 24 of 27 go the right way. This missed our marks. A search with twice the effort, from another seed, found a lower form, by over 0.02 J/m², in 3 of 34 films with an ending or moved ions that keep their phase. The largest gain was 0.09 J/m², or 8% of their mean surface energy. The records give the forms so found, but a film with no such start may have missed as much. With hydrogen on the faces, the levels depend on which of several nearly tied arrangements is lowest. In 33 of our first 94 watered films with several forms, those within 0.1 eV of each other differed by over 0.5 eV in the vacuum's step, and by up to 1.9 eV, or 30% of an ionisation energy. One-shot gaps are wider than self-consistent ones by 10% in TiO2, 32% in CeO2, and within 5% of them in our other compounds that had both."], "members": [{"member": "2 layers", "note": "A film that we count as having left this phase is 0.01 J/m² lower in r²SCAN+rVV10. Its polar shift is only rough, and can be off by up to 40% of the crystal's. It's taken from its middle cations' bonded anions alone, as the film is too thin or too rearranged for their whole cages.", "r²SCAN+rVV10": 6.79, "one-shot HSE06": 7.55, "HSE06": 7.53}, {"member": "3 layers", "note": "The bare film that its change counts from is only metastable, 0.79 J/m² over one that has left the phase, in r²SCAN+rVV10.", "r²SCAN+rVV10": 7.1, "one-shot HSE06": 7.85, "HSE06": 7.82}, {"member": "4 layers", "r²SCAN+rVV10": 6.93, "one-shot HSE06": 7.68, "HSE06": 7.64}, {"member": "6 layers", "r²SCAN+rVV10": 6.77, "one-shot HSE06": 7.53, "HSE06": 7.48}, {"member": "8 layers", "r²SCAN+rVV10": 6.77, "one-shot HSE06": 7.52, "HSE06": 7.47}, {"member": "12 layers", "note": "The bare film that its change counts from is only metastable, 0.99 J/m² over one that has left the phase, in r²SCAN+rVV10.", "r²SCAN+rVV10": 6.73, "one-shot HSE06": 7.48}], "agreement": {"margin": 0.05, "all methods": {"on_each_member's_sign": {"agree": 6, "disagree": 0}, "on_each_pair's_order": {"agree": 10, "disagree": 0, "too_close_to_tell": 5}}, "one-shot HSE06 against r²SCAN+rVV10": {"on_each_member's_sign": {"agree": 6, "disagree": 0}, "on_each_pair's_order": {"agree": 10, "disagree": 0, "too_close_to_tell": 5}, "mean_difference": 0.753, "mean_absolute_difference_as_percent_of_the_mean_size": 11.0, "mean_absolute_difference_in_changes_between_members_as_percent_of_their_mean_size": 3.4}, "HSE06 against r²SCAN+rVV10": {"on_each_member's_sign": {"agree": 5, "disagree": 0}, "on_each_pair's_order": {"agree": 7, "disagree": 0, "too_close_to_tell": 3}, "mean_difference": 0.716, "mean_absolute_difference_as_percent_of_the_mean_size": 10.4, "mean_absolute_difference_in_changes_between_members_as_percent_of_their_mean_size": 11.0}}}, {"quantity": "the mean surface stress, in N/m", "methods_and_checks": ["Single points, in VASP unless another code is named, on r²SCAN+rVV10 structures that the learned potential PET-MAD searched, at 0 K with static nuclei. One-shot HSE06 is HSE06's energy and levels on r²SCAN+rVV10's orbitals, without self-consistency. It hasn't been checked against measurements. A search with twice the effort, from another seed, found a lower form, by over 0.02 J/m², in 3 of 34 films with an ending or moved ions that keep their phase. The largest gain was 0.09 J/m², or 8% of their mean surface energy. The records give the forms so found, but a film with no such start may have missed as much."], "members": [{"member": "2 layers", "note": "A film that we count as having left this phase is 0.01 J/m² lower in r²SCAN+rVV10. Its polar shift is only rough, and can be off by up to 40% of the crystal's. It's taken from its middle cations' bonded anions alone, as the film is too thin or too rearranged for their whole cages.", "r²SCAN+rVV10": 0.23}, {"member": "3 layers", "note": "The bare film that its change counts from is only metastable, 0.79 J/m² over one that has left the phase, in r²SCAN+rVV10.", "r²SCAN+rVV10": 0.56}, {"member": "4 layers", "r²SCAN+rVV10": 0.6}, {"member": "6 layers", "r²SCAN+rVV10": 0.78}, {"member": "8 layers", "r²SCAN+rVV10": 0.88}, {"member": "12 layers", "note": "The bare film that its change counts from is only metastable, 0.99 J/m² over one that has left the phase, in r²SCAN+rVV10.", "r²SCAN+rVV10": 1.02}]}, {"quantity": "the vacuum's level beside the polarisation's negative face, over that beside its positive one, in eV", "methods_and_checks": ["Single points, in VASP unless another code is named, on r²SCAN+rVV10 structures that the learned potential PET-MAD searched, at 0 K with static nuclei. One-shot HSE06 is HSE06's energy and levels on r²SCAN+rVV10's orbitals, without self-consistency. It hasn't been checked against measurements. A search with twice the effort, from another seed, found a lower form, by over 0.02 J/m², in 3 of 34 films with an ending or moved ions that keep their phase. The largest gain was 0.09 J/m², or 8% of their mean surface energy. The records give the forms so found, but a film with no such start may have missed as much. With hydrogen on the faces, the levels depend on which of several nearly tied arrangements is lowest. In 33 of our first 94 watered films with several forms, those within 0.1 eV of each other differed by over 0.5 eV in the vacuum's step, and by up to 1.9 eV, or 30% of an ionisation energy."], "members": [{"member": "2 layers", "note": "A film that we count as having left this phase is 0.01 J/m² lower in r²SCAN+rVV10. Its polar shift is only rough, and can be off by up to 40% of the crystal's. It's taken from its middle cations' bonded anions alone, as the film is too thin or too rearranged for their whole cages.", "r²SCAN+rVV10": -0.38, "r²SCAN": -0.38, "PBEsol": -0.41, "LDA": -0.43}, {"member": "3 layers", "note": "The bare film that its change counts from is only metastable, 0.79 J/m² over one that has left the phase, in r²SCAN+rVV10.", "r²SCAN+rVV10": 0.29, "r²SCAN": 0.29, "PBEsol": 0.23, "LDA": 0.22}, {"member": "4 layers", "r²SCAN+rVV10": -0.05, "r²SCAN": -0.05, "PBEsol": -0.09, "LDA": -0.1}, {"member": "6 layers", "r²SCAN+rVV10": -0.12, "r²SCAN": -0.13, "PBEsol": -0.15, "LDA": -0.15}, {"member": "8 layers", "r²SCAN+rVV10": -0.26, "r²SCAN": -0.27, "PBEsol": -0.27, "LDA": -0.27}, {"member": "12 layers", "note": "The bare film that its change counts from is only metastable, 0.99 J/m² over one that has left the phase, in r²SCAN+rVV10.", "r²SCAN+rVV10": -0.59, "r²SCAN": -0.6, "PBEsol": -0.55, "LDA": -0.54}], "agreement": {"margin": 0.05, "all methods": {"on_each_member's_sign": {"agree": 5, "disagree": 0, "too_close_to_tell": 1}, "on_each_pair's_order": {"agree": 14, "disagree": 0, "too_close_to_tell": 1}}, "r²SCAN against r²SCAN+rVV10": {"on_each_member's_sign": {"agree": 5, "disagree": 0, "too_close_to_tell": 1}, "on_each_pair's_order": {"agree": 15, "disagree": 0}, "mean_difference": -0.005, "mean_absolute_difference_as_percent_of_the_mean_size": 1.8, "mean_absolute_difference_in_changes_between_members_as_percent_of_their_mean_size": 1.6}, "PBEsol against r²SCAN+rVV10": {"on_each_member's_sign": {"agree": 5, "disagree": 0, "too_close_to_tell": 1}, "on_each_pair's_order": {"agree": 15, "disagree": 0}, "mean_difference": -0.0217, "mean_absolute_difference_as_percent_of_the_mean_size": 12.4, "mean_absolute_difference_in_changes_between_members_as_percent_of_their_mean_size": 10.7}, "LDA against r²SCAN+rVV10": {"on_each_member's_sign": {"agree": 5, "disagree": 0, "too_close_to_tell": 1}, "on_each_pair's_order": {"agree": 14, "disagree": 0, "too_close_to_tell": 1}, "mean_difference": -0.0267, "mean_absolute_difference_as_percent_of_the_mean_size": 15.4, "mean_absolute_difference_in_changes_between_members_as_percent_of_their_mean_size": 13.4}}}, {"quantity": "the polar shift in the film's middle, as a percentage of the crystal's", "methods_and_checks": ["Single points, in VASP unless another code is named, on r²SCAN+rVV10 structures that the learned potential PET-MAD searched, at 0 K with static nuclei. One-shot HSE06 is HSE06's energy and levels on r²SCAN+rVV10's orbitals, without self-consistency. It hasn't been checked against measurements. A search with twice the effort, from another seed, found a lower form, by over 0.02 J/m², in 3 of 34 films with an ending or moved ions that keep their phase. The largest gain was 0.09 J/m², or 8% of their mean surface energy. The records give the forms so found, but a film with no such start may have missed as much. With hydrogen on the faces, the levels depend on which of several nearly tied arrangements is lowest. In 33 of our first 94 watered films with several forms, those within 0.1 eV of each other differed by over 0.5 eV in the vacuum's step, and by up to 1.9 eV, or 30% of an ionisation energy."], "members": [{"member": "2 layers", "note": "A film that we count as having left this phase is 0.01 J/m² lower in r²SCAN+rVV10. Its polar shift is only rough, and can be off by up to 40% of the crystal's. It's taken from its middle cations' bonded anions alone, as the film is too thin or too rearranged for their whole cages."}, {"member": "3 layers", "note": "The bare film that its change counts from is only metastable, 0.79 J/m² over one that has left the phase, in r²SCAN+rVV10.", "r²SCAN+rVV10": 114.0}, {"member": "4 layers", "r²SCAN+rVV10": 113.0}, {"member": "6 layers", "r²SCAN+rVV10": 110.0}, {"member": "8 layers", "r²SCAN+rVV10": 109.0}, {"member": "12 layers", "note": "The bare film that its change counts from is only metastable, 0.99 J/m² over one that has left the phase, in r²SCAN+rVV10.", "r²SCAN+rVV10": 108.0}]}, {"quantity": "the energy of the change from the bare film, against free H2O at 0 K, in eV for each pair of charges", "methods_and_checks": ["Single points, in VASP unless another code is named, on r²SCAN+rVV10 structures that the learned potential PET-MAD searched, at 0 K with static nuclei. One-shot HSE06 is HSE06's energy and levels on r²SCAN+rVV10's orbitals, without self-consistency. It hasn't been checked against measurements. A search with twice the effort, from another seed, found a lower form, by over 0.02 J/m², in 3 of 34 films with an ending or moved ions that keep their phase. The largest gain was 0.09 J/m², or 8% of their mean surface energy. The records give the forms so found, but a film with no such start may have missed as much."], "members": [{"member": "3 layers", "note": "The bare film that its change counts from is only metastable, 0.79 J/m² over one that has left the phase, in r²SCAN+rVV10.", "r²SCAN+rVV10": -3.56, "r²SCAN": -3.368, "PBEsol": -3.255, "LDA": -3.74, "one-shot HSE06": -3.14, "HSE06": -3.142}, {"member": "12 layers", "note": "The bare film that its change counts from is only metastable, 0.99 J/m² over one that has left the phase, in r²SCAN+rVV10.", "r²SCAN+rVV10": -5.15, "r²SCAN": -4.899, "PBEsol": -4.669, "LDA": -5.143}], "agreement": {"margin": 0.03, "all methods": {"on_each_member's_sign": {"agree": 2, "disagree": 0}, "on_each_pair's_order": {"agree": 1, "disagree": 0}}, "r²SCAN against r²SCAN+rVV10": {"on_each_member's_sign": {"agree": 2, "disagree": 0}, "on_each_pair's_order": {"agree": 1, "disagree": 0}, "mean_difference": 0.222, "mean_absolute_difference_as_percent_of_the_mean_size": 5.1, "mean_absolute_difference_in_changes_between_members_as_percent_of_their_mean_size": 3.7}, "PBEsol against r²SCAN+rVV10": {"on_each_member's_sign": {"agree": 2, "disagree": 0}, "on_each_pair's_order": {"agree": 1, "disagree": 0}, "mean_difference": 0.393, "mean_absolute_difference_as_percent_of_the_mean_size": 9.0, "mean_absolute_difference_in_changes_between_members_as_percent_of_their_mean_size": 11.1}, "LDA against r²SCAN+rVV10": {"on_each_member's_sign": {"agree": 2, "disagree": 0}, "on_each_pair's_order": {"agree": 1, "disagree": 0}, "mean_difference": -0.0865, "mean_absolute_difference_as_percent_of_the_mean_size": 2.1, "mean_absolute_difference_in_changes_between_members_as_percent_of_their_mean_size": 11.8}}}]}